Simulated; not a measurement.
{"formula": "Sr5Ag2O8", "space_group": "I4/mmm", "property": "lattice thermal conductivity", "of": {"temperature_K": 600}, "method": {"name": "the phonons' Boltzmann equation with three-phonon, four-phonon and isotope scattering, and wave-like tunnelling between branches, on forces from r²SCAN", "program": "The DFT code, phono3py 4.13 and FourPhonon 1.3, with our own scripts for the force constants", "known_error": "In our test of r²SCAN near 300 K on 7 crystals with such strongly damped phonons, it was typically a factor of 1.4 from the measured value, and mostly too low."}, "notes": ["The crystal is taken as perfectly ordered, and any mixing of its elements on one kind of site, as in a solid solution, would usually lower the conductivity, and greatly if their masses differ widely.", "The conductivity is a mean over directions, for the perfect lattice as it is at 0 K, whether or not that survives to this temperature.", "The force constants were fitted to the forces in 70 randomly displaced supercells, with Born charges found by perturbation theory with r²SCAN.", "The strongest bonds set the cubic forces' share, which says little of a loosely held atom.", "The carriers' medians are weighted by the heat that each mode carries, and that of the free path needn't be the product of the other two. These medians follow whichever modes still carry the heat, so more scattering can raise them.", "Branches are counted from the lowest at each wavevector.", "The phonons' mesh has 686 wavevectors, and a listed mode's share of the heat is that of all its equivalent wavevectors together. The modes nearest Γ also stand for the longer waves that the mesh misses, so their shares, and those of the lowest frequencies, depend on the mesh. The four-phonon rates are sampled at random, so the lifetime and share of a mode that is scattered mostly that way can be far off.", "Tunnelling between branches is in the conductivity, and is left out of the shares of the heat and of the medians.", "An element's sites are numbered in the order in which the structure lists them.", "Wavevectors q are in the reciprocal axes of the conventional cell.", "The remaining notes are on the crystal's structure and ground state.", "In our tests on oxides and fluorides of Cu or Ag that is beyond divalent, the gap in r²SCAN was typically 45 to 65% narrower than HSE06's, which may itself be too wide."], "caution": "Some of these results are doubtful; see the notes after them.", "structure": {"cell": {"a": 8.317, "c": 6.498}, "sites": [["Ag", "4d", 0, 0.5, 0.25], ["Sr", "2a", 0, 0, 0], ["Sr", "8h", 0.2772, 0.2772, 0], ["O", "16n", 0, 0.2573, 0.238]], "relaxed_in": "r²SCAN", "starting_structure": "a calculated one, made by putting other elements into a structure from the Materials Project or the Crystallography Open Database and relaxing it with the learned potential PET-OMat"}, "values": {"conductivity_W_per_m_K": 2.5, "conductivity_by_axis_W_per_m_K": {"a": 2.4, "b": 2.4, "c": 2.6}, "isotopically_pure_conductivity_W_per_m_K": 2.5, "conductivity_in_100_nm_grains_W_per_m_K": 2.1, "conductivity_by_axis_within_one_100_nm_grain_W_per_m_K": {"a": 2.0, "b": 2.0, "c": 2.2}, "frequency_below_which_heat_is_carried_in_100_nm_grains_cm-1": {"50%": 73, "90%": 429}, "percent_of_heat_by_the_lowest_three_branches_in_100_nm_grains": 51, "lattice_thermal_diffusivity_mm2_per_s": 0.93, "isochoric_heat_capacity_MJ_per_m3_K": 2.65, "heat_carriers": {"median_free_path_nm": 6.6, "median_speed_km_per_s": 2.9, "median_lifetime_ps": 2.4, "percent_of_heat_capacity_that_carries_half_the_heat": 1.1}, "frequency_below_which_heat_is_carried_cm-1": {"50%": 56, "90%": 386}, "percent_of_heat_by_frequency_cm-1": {"0 to 100": 65, "100 to 200": 17, "200 to 300": 5, "300 to 400": 4, "400 to 500": 4, "500 to 600": 5}, "percent_of_heat_by_branch": {"1": 16, "2": 27, "3": 17, "4": 2, "5": 2, "6": 2, "7 to 45": 34}, "modes_that_carry_the_most_heat": [{"branch": 2, "at": "q = (1/7, 0, 0)", "equivalent_wavevectors": 4, "frequency_cm-1": 22, "speed_km_per_s": 3.7, "lifetime_ps": 46, "percent_of_heat": 5.8}, {"branch": 2, "at": "q = (1/7, 1/7, 1/7)", "equivalent_wavevectors": 8, "frequency_cm-1": 41, "speed_km_per_s": 3.8, "lifetime_ps": 17, "percent_of_heat": 3.9}, {"branch": 3, "at": "q = (0, 0, 1/7)", "equivalent_wavevectors": 2, "frequency_cm-1": 42, "speed_km_per_s": 5.5, "lifetime_ps": 20, "percent_of_heat": 3.9}, {"branch": 3, "at": "q = (1/7, 0, 1/7)", "equivalent_wavevectors": 8, "frequency_cm-1": 46, "speed_km_per_s": 5.0, "lifetime_ps": 7.5, "percent_of_heat": 3.5}, {"branch": 2, "at": "q = (1/7, 0, 1/7)", "equivalent_wavevectors": 8, "frequency_cm-1": 30, "speed_km_per_s": 3.6, "lifetime_ps": 12, "percent_of_heat": 3.1}, {"branch": 3, "at": "q = (1/7, 0, 0)", "equivalent_wavevectors": 4, "frequency_cm-1": 30, "speed_km_per_s": 5.1, "lifetime_ps": 13, "percent_of_heat": 3.1}, {"branch": 2, "at": "q = (2/7, 1/7, 1/7)", "equivalent_wavevectors": 16, "frequency_cm-1": 47, "speed_km_per_s": 3.9, "lifetime_ps": 5.9, "percent_of_heat": 2.4}, {"branch": 3, "at": "q = (1/7, 1/7, 0)", "equivalent_wavevectors": 4, "frequency_cm-1": 50, "speed_km_per_s": 5.8, "lifetime_ps": 8.5, "percent_of_heat": 2.3}], "heat_capacity_weighted_anharmonic_linewidth_percent_of_frequency": 6.0, "cubic_forces_at_classical_thermal_displacements_percent_of_harmonic": 26, "four_phonon_percent_of_heat_carrying_phonons_scattering": 16, "tunnelling_percent_of_conductivity": 22}, "ground_state": {"method": "r²SCAN", "program": "dft", "energy_above_hull_meV_per_atom": 0, "magnetic_order": "none"}, "notes_on_the_results": {"notes": ["The conductivity would be 16% higher without four-phonon scattering, and 1% lower in the relaxation-time approximation.", "Our own correction for the longest sound waves, which phono3py's mesh samples poorly, gives 9% of the conductivity.", "The grains' walls are taken to scatter every phonon. The conductivity in grains includes 0.55 W/(m K) of tunnelling, which was calculated again with the walls' scattering added to the modes' widths. The values by axis within one grain include tunnelling.", "Tunnelling isn't calculated again for the mean values without four-phonon scattering and with one isotope of each element, but is held at 0.55 W/(m K).", "By the fitted force constants, the lowest optical mode at Γ is 80 cm⁻¹, moving the atoms mostly along c, with 94% of its kinetic energy on Sr (94% on Sr2); and the lowest mode of the waves that double the cell, at q = (1/2, 1/2, 0), is 44 cm⁻¹, moving the atoms mostly perpendicular to c, with 44% of its kinetic energy on Sr (44% on Sr2), 36% on Ag and 19% on O. A mode can be low because its atoms are heavy, so these shares needn't show which atom is held most loosely.", "At 600 K its phonons are strongly damped. Heat then also shifts their frequencies, which is left out, and can change the value by a third or more.", "A separate calculation of its harmonic spectrum, by frozen waves, found no imaginary mode at its own wavevectors."]}, "run_times": {"this_property": ["Drawing of randomly displaced supercells: 1 s on 4 vCPUs (AMD EPYC).", "r²SCAN single point, 72 runs: from 12 s (45 atoms, 12 k-points) to 37 s (75 atoms, 18 k-points) on 16 vCPUs, summing to 20 min.", "r²SCAN single point, 2 runs (45 atoms, 9 k-points): 25 to 27 s each on 4 vCPUs (AMD EPYC).", "r²SCAN DFPT permittivity and Born charges with their ground state (15 atoms, 96 k-points, further k-points of its own for the field's response): 23 s on 16 vCPUs (AMD EPYC).", "phono3py and FourPhonon, phonon Boltzmann transport with three-phonon scattering and randomly sampled four-phonon processes, after a fit of force constants to given forces (15 atoms, 686 three-phonon q-points): 9.2 min on 16 vCPUs (Intel Xeon).", "Together these used 8.0 vCPU-hours."]}}